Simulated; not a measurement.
{"formula": "Mg9V10O24", "space_group": "P-1", "property": "surface energy and band edges", "of": {"face": "(0 1 2)", "terminations": ["half a plane of Mg, with Mg at 0.19 Å beneath it as cut", "half a plane of Mg, with Mg2V5O12 at 1.07 Å beneath it as cut"]}, "method": {"name": "r²SCAN+U (U = 1 eV on V) on a slab", "program": "dft"}, "notes": ["The cut leaves half of one plane on each side, and a face that ends in a whole plane can have very different values.", "The cut breaks 9.4 V–O (1.96 to 2.18 Å) and 8.4 Mg–O (1.95 to 2.12 Å) bonds per nm², for the two new faces together.", "The slab's two sides differ, so its energy and stress are their means, and any pair of numbers is in the order of the terminations.", "In the slab's middle, the orbitals that have a U started from the crystal's own filling. Near its faces they went on from a thinner slab's, which had started from that too. The free atoms were slightly shaken. The outer ions' other fillings weren't searched, and one may lie lower.", "The slab is bare and stoichiometric. A learned potential (PET-OMat) chose its cut and starting positions, from which r²SCAN+U relaxed it, with its middle held.", "The remaining notes are on the crystal's structure and ground state.", "In our tests on oxides, the gap in r²SCAN with a U missed measured ones by 0.5 eV on average, and was about as often too wide as too narrow.", "r²SCAN+U can choose the wrong magnetic order, or give one to a crystal that really has none.", "With a U, an order of the d orbitals can distort a crystal far more than it really does."], "caution": "Some of these results are doubtful; see the notes after them.", "values": {"mean_surface_energy_J_per_m2": null, "ionisation_energy_eV": null, "electron_affinity_eV": null}, "structure": {"cell": {"a": 5.892, "b": 5.907, "c": 15.024, "alpha": 89.11, "beta": 89.5, "gamma": 60.28}, "sites": [["Mg", "1a", 0, 0, 0], ["Mg", "1c", 0, 0.5, 0], ["Mg", "1d", 0.5, 0, 0], ["Mg", "2i", 0.1678, 0.6664, 0.5418], ["Mg", "2i", 0.1722, 0.6604, 0.7995], ["Mg", "2i", 0.4927, 0.0019, 0.8464], ["V", "1e", 0.5, 0.5, 0], ["V", "1f", 0.5, 0, 0.5], ["V", "2i", 0.1607, 0.6729, 0.1647], ["V", "2i", 0.1672, 0.1667, 0.6627], ["V", "2i", 0.3234, 0.835, 0.3376], ["V", "2i", 0.3262, 0.3466, 0.3373], ["O", "2i", 0.0019, 0.4702, 0.7473], ["O", "2i", 0.0085, 0.9808, 0.2569], ["O", "2i", 0.1604, 0.1708, 0.9158], ["O", "2i", 0.1714, 0.6626, 0.4107], ["O", "2i", 0.1777, 0.6641, 0.9301], ["O", "2i", 0.1929, 0.1593, 0.4179], ["O", "2i", 0.3342, 0.8313, 0.0842], ["O", "2i", 0.3382, 0.3307, 0.0798], ["O", "2i", 0.3394, 0.8537, 0.5844], ["O", "2i", 0.3498, 0.3097, 0.5879], ["O", "2i", 0.4641, 0.5144, 0.252], ["O", "2i", 0.4829, 0.0134, 0.2747]], "relaxed_in": "r²SCAN+U (U = 1 eV on V)", "starting_structure": "a calculated one from the Materials Project", "slab": {"atoms": 215, "thickness_A": 21.3, "surface_cell": {"a": 5.89, "b": 18.09, "gamma": 89.5}}}, "ground_state": {"method": "r²SCAN+U", "program": "dft", "energy_above_hull_meV_per_atom": 87, "magnetic_order": "ferrimagnetic"}, "notes_on_the_results": {"notes": ["The slab, or the cell that it's set against, may not have kept the crystal's state of spins and orbitals, since the slab has under a quarter of that cell's gap. So its figures are unreliable, and none is given as a value.", "The remaining notes are on the crystal's structure and ground state.", "The crystal's relaxation began in space group C2/m with 43 atoms in the primitive cell, and didn't keep that symmetry.", "Against the structure on which the magnetic orders were first compared, the lowest one's relaxation strains the crystal by up to 1.2% and shifts atoms by up to 0.08 Å."], "on_the_method": {"known_error": "None applies, since it gives no value."}}, "run_times": {"this_property": ["The learned potential PET-OMat, first guess at the structure, which DFT may not use (43 atoms): 16 s on 4 vCPUs (AMD EPYC).", "The learned potential PET-OMat, screening and relaxations of candidate slabs, 8 runs: from 8 s (at most 96 atoms) to 16 min (at most 200 atoms, 15 faces) on 16 vCPUs, summing to 33 min.", "r²SCAN+U single point, 11 runs (215 atoms, spin-polarised, cell with vacuum): from 28 min (10 k-points) to 2.0 h (30 k-points) on 32 vCPUs, summing to 10 h.", "r²SCAN+U single point, 15 runs (spin-polarised): from 32 s (43 atoms, 70 k-points) to 70 min (215 atoms, 10 k-points, cell with vacuum) on 16 vCPUs, summing to 4.0 h.", "r²SCAN+U relaxation in a fixed cell, 8 runs (spin-polarised): from 5.3 min (43 atoms, 70 k-points, 6 steps) to 46 min (129 atoms, 14 k-points, cell with vacuum, 9 steps) on 16 vCPUs (Intel Xeon), summing to 3.2 h.", "r²SCAN+U relaxation in a fixed cell, 2 runs (215 atoms, spin-polarised, cell with vacuum): 59 min (8 k-points, 14 steps) and 2.4 h (14 k-points, 17 steps) on 32 vCPUs (Intel Xeon).", "r²SCAN+U single point with band energies (215 atoms, 30 k-points, bands at 14 k-points, spin-polarised, cell with vacuum): 42 min on 32 vCPUs (Intel Xeon).", "r²SCAN+U single point with band energies, 3 runs (spin-polarised): from 23 s (43 atoms, 24 k-points, bands at 1 k-point) to 37 min (215 atoms, 10 k-points, bands at 14 k-points, cell with vacuum) on 16 vCPUs, summing to 38 min.", "HSE06 single point with band energies (43 atoms, 24 k-points, bands at 2 k-points, spin-polarised): 3.7 min on 32 vCPUs (Intel Xeon).", "Together these used 589 vCPU-hours.", "These runs were for 7 cuts of its faces together."]}}